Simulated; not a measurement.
{"formula": "Mn3PtO8", "space_group": "R-3m", "property": "magnetic ordering temperature, exchange couplings and magnons", "method": {"name": "r²SCAN+U+rVV10 (U = 1.7 eV on Mn) fit to collinear orders' energies, with a classical Monte Carlo", "program": "The DFT code and UppASD 6.0.2", "known_error": "On oxides and fluorides with a U it was mostly too low, and came within a quarter of the measured ordering temperature for 7 of 9 in our first test but only 1 of 11 in a second, where it gave 0.1 to 2 times the measured one, and it was far too high for a ferromagnetic iodide."}, "notes": ["These values belong to the calculated collinear order, which may well not be the real one, and another order would have others.", "The couplings are from the energies of collinear orders, with the relaxed crystal held. 17 runs were made, in cells of up to 24 atoms. The k-meshes have 32 to 64 points.", "The Curie–Weiss temperature is much rougher than an ordering temperature, and can have the wrong sign where couplings compete.", "A coupling's neighbours are the number of such pairs that an atom of its first site has, on average.", "With the same couplings, quantum spins S would have mean-field and Curie–Weiss temperatures (S + 1)/S times as large as these classical ones.", "With a U the couplings and magnons may still be too strong. Classical spins order too low, which can hide that in the temperature.", "The values leave out spin–orbit coupling.", "The remaining notes are on the crystal's structure and ground state.", "In our tests on oxides, the gap in r²SCAN with a U missed measured ones by 0.5 eV on average, and was about as often too wide as too narrow.", "With spin–orbit coupling a gap in r²SCAN+U+rVV10 is usually too narrow, so it needn't be nearer the real one than the gap without.", "r²SCAN+U+rVV10 can choose the wrong magnetic order, or give one to a crystal that really has none."], "caution": "Some of these results are doubtful; see the notes after them.", "values": {"curie_temperature_K": null, "mean_field_temperature_K": 75, "curie_weiss_temperature_K": 75, "model_keeps_the_order": null, "magnon_bandwidth_meV": null, "mean_spins_with_what_they_induce_μB": {"Mn": 3.0}, "chief_couplings": [{"pair": "Mn–Mn", "distance_Å": 2.93, "neighbours": 4, "J_meV": 6.58}, {"pair": "Mn–Mn", "distance_Å": 5.07, "neighbours": 4, "J_meV": 0.49}, {"pair": "Mn–Mn", "distance_Å": 5.53, "neighbours": 6, "J_meV": -0.12}, {"pair": "Mn–Mn", "distance_Å": 5.86, "neighbours": 6, "J_meV": -1.5}, {"pair": "Mn–Mn", "distance_Å": 6.26, "neighbours": 8, "J_meV": 0.09}]}, "structure": {"cell": {"a": 5.857, "c": 13.121}, "sites": [["Mn", "9d", 0.5, 0, 0.5], ["Pt", "3b", 0, 0, 0.5], ["O", "6c", 0, 0, 0.2385], ["O", "18h", 0.1597, 0.8403, 0.0939]], "relaxed_in": "r²SCAN+U+rVV10 (U = 1.7 eV on Mn)", "starting_structure": "a calculated one from the Alexandria database"}, "ground_state": {"method": "r²SCAN+U+rVV10", "program": "dft", "energy_above_hull_meV_per_atom": 98, "magnetic_order": "ferromagnetic", "kind_of_order_is_decided_in_this_method": false}, "notes_on_the_results": {"notes": ["They are fitted to E = −Σ J e·e over pairs of unit vectors, so a positive J favours parallel spins. There are 8 couplings, out to 6.3 Å, which take in those of longer bonds. Of the couplings, 1 is too small to tell from none, and taken as none. The fit misses the energies by 0.03 meV per spin, where those energies span 19 meV per spin.", "All of one atom's couplings add up to: Mn +19.3 meV.", "Cooled in UppASD, the model ends in a spiral or canted state, 0.07 meV per spin below this order. That gain is 0.7% of the cooled state's energy. In that state the Mn–Mn pairs at 2.93 Å that are parallel in this order have a mean cosine of +0.90, and the Mn–Mn pairs at 5.86 Å that are parallel in this order have a mean cosine of +0.63. The gain is under twice what the fit misses its own energies by, so it doesn't show which state is really lower.", "In a classical Monte Carlo (UppASD) the cooled state orders at 2.7 K, against 75 K in mean field. Since that state isn't the collinear order that was calculated, only the mean-field figure, which is nearly the same for both, is given as a value. In one direction its order has next to no stiffness, since its layers or chains are hardly coupled or since couplings cancel, and a lone layer or chain of such spins never quite orders. So the Monte Carlo's figure is only an estimate: the temperature at which the order spreads across the finite sample that was simulated, or across one of its layers. Whether and where the real crystal orders would depend on its anisotropy and on quantum fluctuations, which are left out.", "The remaining notes are on the crystal's structure and ground state.", "The magnetic order is undecided, since the lowest states are too close to rank with confidence.", "The gap depends on the order: in r²SCAN+U+rVV10 and on the same k-points, another state, with opposed spins and no net moment, has a gap that is 0.33 eV wider."]}, "run_times": {"this_property": ["r²SCAN+U+rVV10 single point, 4 runs (spin-polarised): from 16 s (12 atoms, 4×4×4 k-mesh) to 21 s (24 atoms, 32 k-points) on 4 vCPUs (AMD EPYC), summing to 73 s.", "r²SCAN+U+rVV10 single point, 13 runs (24 atoms, spin-polarised): from 8 s (32 k-points) to 32 s (36 k-points) on 16 vCPUs (AMD EPYC), summing to 2.8 min.", "UppASD, classical Heisenberg Monte Carlo temperature scan with the model's ground state (3 spins and 42 couplings per cell, supercells of some thousands of spins): 17 s on 16 vCPUs (Intel Xeon).", "Together these used 54 vCPU-minutes."]}}